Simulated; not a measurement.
{"formula": "AlCrS3", "space_group": "Cmc2_1", "property": "orbital make-up of the electronic states", "method": {"name": "r²SCAN+rVV10, with Löwdin's projections of the states", "program": "our DFT code", "known_error": "In our tests on 61 crystals, our DFT code and VASP agreed within 0.05 eV on a centre and 1 point on a share nine times in ten, but another choice of orbitals often changes a share by 10 to 60% of itself, and typically moves a centre by 0.1 eV, or by 0.3 for an early metal's d and 0.7 for a metal's p."}, "notes": ["Our DFT code projects the states on free atoms' orbitals, made orthogonal by Löwdin's method, and our own script averages over energy, so counts and shares are approximate.", "A shell's centre is the mean energy of the middle 80% of its filled states, over all its element's atoms, and its marks are the means around their 10% and 90% points. Its count includes its share of the bonds, so a formally empty shell has one too.", "Energies are from the valence-band top, and states are counted down to −17 eV. A shell may have gaps between its marks, so its centre is a mean and needn't be a level. Weight in a distant band can pull a mark far out, and the centre too.", "The shares of the highest filled and the lowest empty state are means over any states that are degenerate with them. Those within 0.3 eV can differ, since a flatter band nearby can outweigh that state.", "The rest of the states lies in shells that aren't named, such as most elements' outer s, or in no orbital, as between the atoms. Most metals' empty p shells aren't projected on, so their neighbours' counts and shares take in part of that weight.", "The remaining notes are on the crystal's structure and ground state.", "Without a U, the gap in r²SCAN+rVV10 of a compound with moments on an open d shell can be several times too narrow.", "r²SCAN+rVV10 can choose the wrong magnetic order, or give one to a crystal that really has none."], "caution": "The crystal's structure or ground state is in some doubt; see the notes after the results.", "structure": {"cell": {"a": 3.596, "b": 18.402, "c": 5.832}, "sites": [["Al", "4a", 0, 0.1182, 0], ["Cr", "4a", 0, 0.3282, 0.0683], ["S", "4a", 0, 0.1111, 0.3778], ["S", "4a", 0, 0.2253, 0.8021], ["S", "4a", 0, 0.4324, 0.3334]], "relaxed_in": "r²SCAN+rVV10", "starting_structure": "a calculated one from the Alexandria database"}, "values": {"filled_shells": {"Al 3p": {"electrons_per_atom": 1.6, "centre_eV": null, "lower_mark_eV": null, "upper_mark_eV": -1.8}, "Cr 3d": {"electrons_per_atom": 4.7, "centre_eV": -1.96, "lower_mark_eV": -4.9, "upper_mark_eV": -0.6}, "S 3p": {"electrons_per_atom": 4.7, "centre_eV": -2.63, "lower_mark_eV": -5.0, "upper_mark_eV": -0.8}}, "shares_within_0.3_eV_of_the_valence_band_top_percent": {"S 3p": 68, "Cr 3d": 27, "Al 3p": 1, "the rest": 3}, "shares_within_0.3_eV_of_the_conduction_band_bottom_percent": {"Cr 3d": 61, "S 3p": 25, "Al 3p": 1, "the rest": 12}, "shares_of_the_highest_filled_state_percent": {"S 3p": 89, "Cr 3d": 8, "Al 3p": 1, "the rest": 2}, "shares_of_the_lowest_empty_state_percent": {"Cr 3d": 67, "S 3p": 18, "Al 3p": 2, "the rest": 14}, "other_spins_edge_below_the_valence_band_top_eV": 0.09, "other_spins_edge_above_the_conduction_band_bottom_eV": 0.65, "top_and_bottom_have_opposite_spins": false}, "ground_state": {"method": "r²SCAN+rVV10", "program": "our DFT code", "energy_above_hull_meV_per_atom": 13, "magnetic_order": "ferromagnetic"}, "notes_on_the_results": {"notes": ["Part of Al 3p lies far down, among the s bands, which pull its lower mark down to −12.9 eV, and can pull its centre too, which comes out at −6.83 eV, so neither is given as a value.", "The remaining notes are on the crystal's structure and ground state.", "The crystal lies 13 meV per atom above another structure of this formula, one built by analogy with a form of GaCrSe₃, in space group Pnma."]}, "run_times": {"this_property": ["Our DFT code, r²SCAN+rVV10 single point with density of states (10 atoms, 245 k-points, 2,560-point k-mesh for the density of states, spin-polarised): 71 s on 16 vCPUs (AMD EPYC)."]}}